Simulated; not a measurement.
{"formula": "HgZn2Te3", "space_group": "Cc", "property": "point defect", "of": {"defect": "Li on Zn's site", "site": ["Zn", "4a", 0.0021, 0.2538, 0.5027]}, "method": {"name": "HSE06 supercell at one k-point, with the atoms held where r²SCAN+rVV10 left them after a search in PBEsol, and corrected for its size", "program": "VASP 6.6.1, with our DFT code for the band gap and the permittivities, and pydefect 0.10.1 for the correction"}, "notes": ["Only the nearest neighbours are listed, so longer bonds may be left out.", "A shallow level's depth isn't the hybrid's own, since the model takes its mass and permittivity from the study in r²SCAN.", "The remaining notes are on the crystal's structure and ground state.", "Without spin–orbit coupling, a narrow gap in r²SCAN+rVV10 of a compound of Sb, Te, Hg or Tl can be too wide as well as too narrow.", "With spin–orbit coupling a gap in r²SCAN+rVV10 is usually too narrow, so it needn't be nearer the real one than the gap without."], "caution": "Some of these results are doubtful; see the notes after them.", "values": {"host_band_gap_eV": 1.44, "stable_charges": [0, -1], "transition_levels": [{"charges": "0/-1", "above_valence_band_eV": 0.03, "below_conduction_band_eV": 1.41, "kind": "shallow acceptor"}]}, "structure": {"cell": {"a": 7.609, "b": 13.22, "c": 7.603, "beta": 109.23}, "sites": [["Hg", "4a", 0, 0.0868, 0], ["Zn", "4a", 0.0021, 0.2538, 0.5027], ["Zn", "4a", 0.0018, 0.417, 0.0013], ["Te", "4a", 0.1088, 0.418, 0.3689], ["Te", "4a", 0.1344, 0.2604, 0.871], ["Te", "4a", 0.1372, 0.0925, 0.3911]], "relaxed_in": "r²SCAN+rVV10", "starting_structure": "a calculated one from the Alexandria database"}, "ground_state": {"method": "r²SCAN+rVV10", "program": "our DFT code", "energy_above_hull_meV_per_atom": 4, "magnetic_order": "none"}, "notes_on_the_results": {"notes": ["Charges from +1 to −1 were calculated, in a supercell of 48 atoms whose images lie 11.6 Å apart. There, at one mean-value k-point, away from Γ, VASP relaxed nine defect structures with PBEsol, and then, with r²SCAN+rVV10, the best at each charge that the defect held. A relaxation stops, often at its first step in the second functional, once it is predicted to gain under 4 meV more in the first or 8 meV in the second, and that gain is counted. One that runs out of steps may have up to 50 meV left. The size correction (after Kumagai and Oba) uses a static permittivity of 13.3 to 13.6 by axis. Of two sites it is on the one that is lowest at a charge of −1, by 0.04 eV in PBEsol. Its other charges were started only there, and on another site its levels may differ.", "VASP then ran HSE06 on two of the defect's structures and on the perfect cell, with the atoms held. Those are the states that were stable in r²SCAN or might become so, and the hybrid hasn't tested any other charge. The valence-band top is the perfect cell's highest level, moved by r²SCAN's step from its k-point to the true top, and the gap of 1.4 eV is HSE06's by our DFT code. These values leave out spin–orbit coupling, which narrows the ground state's gap by 0.26 eV.", "As the Fermi level rises through the gap, the defect's charge goes from 0 to −1. (0/−1) is shallow: no deeper state of its hole was found, and a hydrogen-like model with a calculated band mass of 0.38 free-electron masses binds it by roughly 0.029 eV. No positive state was found to be stable in the gap.", "Counting from the valence-band top, the study from r²SCAN+rVV10's energies, in the same gap, has (0/−1) shallow, about 0.029 eV from the valence-band top by a hydrogen-like model.", "At a charge of −1, it has 4 Te at 2.66 Å, where Zn had 4 Te at 2.64 Å.", "In HSE06 some of the charge is in a band at a charge of 0, so that state is left out.", "These further numbers aren't settled. A state at a charge of 0 isn't counted, since some of the charge is in a band. If it is counted, then by HSE06's own states, at 0 and −1, (0/−1) lies 0.16 eV above the valence-band top. The energy of so spread a hole depends on the cell. At its one k-point, the perfect crystal's highest filled level lies 0.08 eV below the valence-band top, and the hole gains up to 0.09 eV by exchange with itself."], "on_the_method": {"known_error": "Only two deep acceptors' levels were checked, which were 0.06 and 0.13 eV deeper than measured."}}, "run_times": {"this_property": ["Our DFT code, r²SCAN single point, 2 runs (12 atoms): 9 s (3×3×3 k-mesh) and 48 s (5×5×5 k-mesh) on 4 vCPUs.", "Our DFT code, r²SCAN single point with band energies (12 atoms, 4×4×4 k-mesh, bands at 94 k-points): 43 s on 4 vCPUs (Intel Xeon 6975P-C).", "Our DFT code, r²SCAN single point with band energies (12 atoms, 4×4×4 k-mesh, bands at 5 k-points): 3 s on one H100 GPU.", "Our DFT code, HSE06 single point (12 atoms, 36 k-points): 3.5 min on 16 vCPUs (Intel Xeon).", "Our DFT code, r²SCAN single point with band energies (12 atoms, 4×4×4 k-mesh, bands at 4 k-points): 14 s on 4 vCPUs (AMD EPYC 9R45).", "Our DFT code, r²SCAN DFPT Γ-point phonons, permittivity and Born charges with their ground state (12 atoms, 4×4×4 k-mesh, further k-points of its own for the field's response): 18 min on 4 vCPUs (Intel Xeon 6975P-C).", "pydefect, finite-size charge corrections, 9 runs: 2 to 3 s each on 4 vCPUs (AMD EPYC), summing to 20 s.", "Its runs, timed or not, include those on the perfect crystal, and the semilocal search for the defect's structures."]}}